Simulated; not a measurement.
{"series": "Permittivity and gap: rutile TiO₂ with 2 Ga for Ti and 1 O vacancy in 8 formula units, in the lowest arrangement found, as a (hkl) film at 0% biaxial strain", "what_changes": "the film's plane", "about": "These values are gathered from the members' own records, and the series may have further members that aren't given here. A pair of members is compared in the methods that have both. The methods disagree on it if two put it in opposite orders, each by more than any stated margin, and it's otherwise too close to tell if one is within that margin. Signs are counted likewise. A percentage is null where the mean size is within the margin. Agreement between methods doesn't show that they're right.", "quantities": [{"quantity": "1000 over the static permittivity normal to the film", "methods_and_checks": ["DFT in VASP at 0 K, in small ordered cells, from structures that the learned potential PET-MAD proposed. Each functional has its own relaxations. A ferroelectric cell's permittivity is that of one frozen domain. So a dopant or strain that makes it more polar can lower it here, and yet raise it at room temperature, by bringing the Curie point nearer. No such permittivity has a check against measurements. Of the checks against measurements that bear on such cells, r²SCAN+rVV10 passed 1 and missed 4, as the members' records say. It missed the check of changes with doping and alloying. A doped cell is one arrangement in one shape of cell, either of which can decide the sign of a change. Undoped rutile TiO₂ is much too soft here. Its permittivity in r²SCAN+rVV10 is about 270 along a and 440 along c, against a measured 90 and 167 at room temperature, and 115 and 251 at 4 K (Samara and Peercy). So it probably turns polar too readily with strain or dopants. In PBEsol even the stress-free crystal distorts, by its vibration at (½, ½, ¼), which the real one doesn't."], "members": [{"note": "As the cell repeats, its added Ga atoms form endless rows of sites under 4.7 Å apart. By formal charges, its ions' shifts give a polarisation in µC/cm² of 11.9 in r²SCAN+rVV10, 12.9 in PBEsol and 12.1 in the LDA. Its own record lists a doubt.", "r²SCAN+rVV10": 18.3, "PBEsol": 16.9, "LDA": 18.9}, {"note": "As the cell repeats, its added Ga atoms form endless rows of sites under 4.7 Å apart. By formal charges, its ions' shifts give a polarisation in µC/cm² of 11.9 in r²SCAN+rVV10, 12.9 in PBEsol and 12.1 in the LDA. Its own record lists a doubt.", "r²SCAN+rVV10": 11.9, "PBEsol": 10.2, "LDA": 12.6}]}, {"quantity": "1000 over the mean static permittivity", "methods_and_checks": ["DFT in VASP at 0 K, in small ordered cells, from structures that the learned potential PET-MAD proposed. Each functional has its own relaxations. A ferroelectric cell's permittivity is that of one frozen domain. So a dopant or strain that makes it more polar can lower it here, and yet raise it at room temperature, by bringing the Curie point nearer. No such permittivity has a check against measurements. Of the checks against measurements that bear on such cells, r²SCAN+rVV10 passed 1 and missed 4, as the members' records say. It missed the check of changes with doping and alloying. A doped cell is one arrangement in one shape of cell, either of which can decide the sign of a change. Undoped rutile TiO₂ is much too soft here. Its permittivity in r²SCAN+rVV10 is about 270 along a and 440 along c, against a measured 90 and 167 at room temperature, and 115 and 251 at 4 K (Samara and Peercy). So it probably turns polar too readily with strain or dopants. In PBEsol even the stress-free crystal distorts, by its vibration at (½, ½, ¼), which the real one doesn't."], "members": [{"note": "As the cell repeats, its added Ga atoms form endless rows of sites under 4.7 Å apart. By formal charges, its ions' shifts give a polarisation in µC/cm² of 11.9 in r²SCAN+rVV10, 12.9 in PBEsol and 12.1 in the LDA. Its own record lists a doubt.", "PBEsol": 10.6, "LDA": 9.7}, {"note": "As the cell repeats, its added Ga atoms form endless rows of sites under 4.7 Å apart. By formal charges, its ions' shifts give a polarisation in µC/cm² of 11.9 in r²SCAN+rVV10, 12.9 in PBEsol and 12.1 in the LDA. Its own record lists a doubt.", "PBEsol": 10.6, "LDA": 9.8}]}, {"quantity": "the permittivity between fields of ±1 MV/cm normal to the film", "methods_and_checks": ["DFT in VASP at 0 K, in small ordered cells, from structures that the learned potential PET-MAD proposed. Each functional has its own relaxations. Of the checks against measurements that bear on such cells, r²SCAN+rVV10 passed none and missed 1, as the members' records say. A doped cell is one arrangement in one shape of cell, either of which can decide the sign of a change."], "members": [{"note": "As the cell repeats, its added Ga atoms form endless rows of sites under 4.7 Å apart. Its own record lists a doubt.", "r²SCAN+rVV10": 54.6, "PBEsol": 59.2, "LDA": 52.6}, {"note": "As the cell repeats, its added Ga atoms form endless rows of sites under 4.7 Å apart. Its own record lists a doubt.", "r²SCAN+rVV10": 88.4, "PBEsol": 102.0, "LDA": 79.3}]}, {"quantity": "the gap, in eV", "methods_and_checks": ["DFT in VASP at 0 K, in small ordered cells, from structures that the learned potential PET-MAD proposed. Each functional has its own relaxations, but for the hybrids and any G₀W₀, which are on the r²SCAN+rVV10 structures. Of the checks against measurements that bear on such cells, HSE06 passed 1 and missed none, as the members' records say. A doped cell is one arrangement in one shape of cell, either of which can decide the sign of a change."], "members": [{"note": "As the cell repeats, its added Ga atoms form endless rows of sites under 4.7 Å apart. Its own record lists a doubt.", "r²SCAN+rVV10": 2.45, "PBEsol": 2.07, "LDA": 2.03, "HSE06": 3.69, "dielectric-dependent hybrid": 3.54}, {"note": "As the cell repeats, its added Ga atoms form endless rows of sites under 4.7 Å apart. Its own record lists a doubt.", "r²SCAN+rVV10": 2.45, "PBEsol": 2.07, "LDA": 2.03, "HSE06": 3.69, "dielectric-dependent hybrid": 3.54}]}]}